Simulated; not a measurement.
{"film": "Ru", "face": "Ru(0001)", "precursor": "Ru(MeCp)2", "co_reactants": ["O2"], "abbreviations": {"MeCpH": "1-methylcyclopentadiene, C6H8", "MeCp": "methylcyclopentadienyl, C6H7"}, "about": "A calculated cycle of thermal atomic layer deposition (ALD), in growth on one face of the film itself, so it says nothing of nucleation on another material. Its values are calculated, and use a measurement only where they say so. The precursor and the process may never have been tried, and volatility wasn't calculated. * marks an adsorbed species, (g) a gas and (s) a solid. Formulas show which atoms are joined, and no multiple bonds.", "caveat": "In rev-vdW-DF2's tests of this slab with Cl, CO and an adatom, a finer k-mesh than the energies' moved an energy of adsorption by up to 0.01 eV (0.5%), a wider cell (where the site was the same) by 0.01 eV (0.6%), and more held layers by 0.07 eV (3.3%), where the percentages are of those energies' mean size.", "series": ["Thermal ALD on Ru(0001) with O2, in which the metal's precursor changes", "Thermal ALD on Ru(0001) from Ru(MeCp)2, in which the co-reactant changes", "Thermal ALD from Ru(MeCp)2 and O2, in which the film or its face changes"], "conditions": "Ru(MeCp)2 at 10 Pa for 2 s, then O2 at 100 Pa for 10 s, each followed by 5 s in vacuum.", "method": {"slab": "The slab was cut from the crystal at rev-vdW-DF2's lattice (a = 2.711, c = 4.276 Å), and is 6.4 Å thick, with its lowest 50% of atoms held.", "dft": "Plane-wave PAW DFT in our DFT code. Each adsorbed fragment and each step was calculated alone on a slab about 11 to 14 Å wide. Learned potentials proposed poses and paths, and rev-vdW-DF2 gave the structures and the adsorbates' harmonic vibrations. r²SCAN+rVV10, optB88-vdW and RPBE are single points on those. optB88-vdW is close kin to rev-vdW-DF2, so their agreement shows little. RPBE has no dispersion, and can leave a molecule unbound on those structures, which acts as a false barrier to its landing, so its kinetics means little for bulky precursors.", "network": "The steps were listed by rule: the loss of each ligand, the scissions of small fragments, chosen transfers of H and of ligands, and the ways to volatile products. A step outside that list may be faster. A metal complex or silane that any of our cycles doses is taken only in the pose in which it lands, even where a step makes it on the face. Some have a form that is lower by 0.2 to about 2 eV, so such a step can be far too slow. A larger ligand breaks down only by the one or two routes that a rough search with the learned potential PET-MAD found easiest, and takes H in one order. That choice matters: for one Ru precursor, adding other cycles' carbon fragments cut the growth 7 to 600 times, and the precursor's own deposition thousands of times.", "rates": "Harmonic transition-state theory, on the adsorbates' own modes less a saddle's lowest, with those under 50 cm⁻¹ raised to that, and ideal gases with their full entropy. There's no tunnelling, and equivalent paths count once. Diffusion and a molecule's landing in its adsorbed state are assumed to have no barrier. An atom joins or leaves a solid, with no barrier, as a bare adatom. On a flat face a lone one usually lies well above the solid, so the last ligand may leave more easily at a real step or island. A metal atom can also do so with one of the face's O, as at a kink, and in a further run with one halogen. Either can give etching, which may or may not be real. Where DFT's layers of a compound film's own elements, or of Al or Zn, gather into islands, atoms also pass straight between those and the solids, which can speed etching as well as growth, though a step's values are a lone adatom's. Other atoms first have to leave theirs.", "simulation": "Our own mean-field rate equations, with 15 sites a nm² and nothing fitted to measurements, ran from the clean face for up to 100 cycles. Residues can go on building up for thousands, so even a growth that isn't marked as still changing may later fall, or stop. By-products never return, one with a metal, Si or B but no C or H leaves no faster than its vapour pressure in that functional allows (where it isn't also a reactant, and the calculated solids and 100 Pa of O2 can make it up; RPBE's is often many powers of ten above the others', and can give false etching), and the face keeps its structure. In a cycle, residues stay on top and block the face, and a solid that their chemical potentials favour is only noted. The precursor was also run by itself, on the steps that all its cycles on this face share, and once more with its metal's carbides, nitrides, oxides and phosphides free to grow and one atomic layer of the film within reach. Any carbon of its own can also become graphite, with no barrier, in a third such run, and in no other. In those three its own O, and its N except on a nitride, are crowded as its other fragments are. No other solid has a surface of its own, so the model can miss the growth of an oxide that ends a real window. The cycles ended sooner only where they repeated exactly, or were very slow to integrate. Any others are marked as still changing if their deposit varied by over 5% plus 0.005 atoms a nm² in the last 30, unless they swing. A swing's mean can depend on the time steps. Bare foreign adatoms that are under 1e-20 a site name no solid, unless the face also holds islands of them, or bare carbon chains.", "crowding": "A fragment's binding weakens as in DFT's layers of it, or of one with the same two or more atoms other than H, and steeply beyond the densest, which a small cell can make too sharp for a large ligand. Any other, and NH3, is raised by the layer's spreading pressure times its van der Waals footprint, and if it's volatile by at most its binding. Any attraction in DFT's layers is left out, unless single atoms gather into islands. A gas with a calculated vapour pressure counts as volatile above 1e-4 Pa, a sharp switch that can itself start or stop the growth. Only this cycle's own layers lend their curves, so another cycle on this face may crowd the same fragment differently. A molecule that may lie on top of the layer takes almost no room, so one that evaporates slowly can pile up past a layer. A metal complex's saddle is raised as its reactants are, and any other by the mean of its two sides. There are no hydrogen bonds between unlike species, so NH3 and H2O are hindered too much. In 5678 of our rev-vdW-DF2 calculations of a fragment or a saddle in a layer of another, made after this rule was chosen, the mean rise was 0.52 eV, and 0.80 eV by this rule, whose mean error was 0.50 eV (77% of the rises' mean size). 40% of those layers were of O, CO, Cl or F, and 75% on pure metals. A full layer can jam, since a step's products need their whole size in it, which can give a false lack of growth. Growth can be very sensitive to those sizes: making one residue 7% smaller cut one cycle's a hundredfold, and giving fragments that differ only in H their own sizes, in place of one, moved some onsets by over 200 K, in several functionals alike. The model also assumes that H crowds only H, that bare metal atoms crowd only each other, that a co-reactant's own O, N, halogen, Si, B, Al or Zn species crowd only each other (but for O beside a halide or oxide precursor), and that all the rest crowd each other. In DFT's layers those groups do crowd each other. The assumption stands in for a real layer's defects and for reactions on top of it, so the groups' amounts can add up to more than a real face holds. One further run has a single group. Where a layer was calculated in two cells, and its lone fragment binds more strongly in the wider one than in the narrower, that gain is left out, as is any smaller repulsion."}, "checks_against_measurements": ["This model missed our pass mark against published processes (70% of each outcome right, and temperatures within 50 K, better than guessing their median and 75% in order). So did an earlier version, whose cases guided its changes. It ran at its own doses, on flat faces, and is fitted to no case, but wasn't built blind to any. Growth counted, self-limited or not, at any temperature that the paper tried, unless one foreign solid stayed favoured. The figures are rev-vdW-DF2's. Its new cases are too few for a pass. Of 6 processes that grew the metal, it grew it in 3, but all of those are just old cases with one more dose. In 6 that grew an oxide or a nitride, it grew no metal, but nothing else either. For 7 precursors, its temperatures of decomposition were a mean 219 K from the published ones (42% of the absolute temperature; +162 K with its sign), or 120 K (23%; +40 K) if their carbon can become graphite, against 85 K for guessing their median. Many of the published ones are only upper bounds, and one is disputed. On the old cases, which are no test of the changes, it grew the metal in 19 of the 24 that did (RPBE in 4, and rev-vdW-DF2 in 2 if every adsorbate crowds every other), and wrongly in 3 of the 11 that didn't. It was off by 78 K (16%; +58 K) in 18 lowest reported temperatures of growth, against 47 K for guessing, and by 267 K (50%; +255 K) in 8 of decomposition, or 126 K (24%; +37 K) with graphite, against 86 K. Temperatures outside 50 to 650 °C count as those ends, and without graphite 9 of the 15 precursors didn't decompose below 650 °C. Most of the processes that grew the metal burn the ligands of Ru, Rh or Ir, and none confirms the model's growth from a chloride, or of a silicide or an aluminide.", "Against the tabulated enthalpies of 26 whole reactions of 12 precursors (halides, carbonyls and RuO₄), for each molecule of precursor, the mean absolute error was 1.57 eV (47% of the mean size) in rev-vdW-DF2, 1.59 (47%) in r²SCAN+rVV10, 1.94 (57%) in optB88-vdW and 1.76 (52%) in RPBE. Every one was too far uphill in every method, so the methods' spread doesn't show this error. VASP repeated three of them in all but RPBE, and was a further 0.05 to 0.36 eV uphill (2% to 13% of the error). In rev-vdW-DF2, 93 differences between them of over 0.3 eV (5.1 on average) were 15% off, and 95% had the right sign. So rev-vdW-DF2 missed our pass mark (0.5 eV and 15%). For 3 that burn two precursors' ligands, the mean absolute error was 5.53 eV (8.9% of the mean size) in rev-vdW-DF2, 4.46 (7.1%) in r²SCAN+rVV10, 5.67 (9.1%) in optB88-vdW and 4.88 (7.8%) in RPBE. So rev-vdW-DF2 missed our pass mark (the same).", "Against 15 barriers of small molecules on Ru, Rh, Ir and NiAl, derived from measurements (three are those of functionals that match molecular beams, one of them RPBE), the mean absolute error was 0.41 eV (46% of the mean size) in rev-vdW-DF2, 0.50 (55%) in r²SCAN+rVV10, 0.35 (39%) in optB88-vdW and 0.16 (18%) in RPBE. On average rev-vdW-DF2 put the 7 from the gas 0.56 eV (77%) too low, the 5 splittings on the surface 0.29 eV (31%) too low and the 3 recombinations 0.28 eV (22%) too high. In rev-vdW-DF2, 29 differences between them of over 0.2 eV (0.87 on average) were 58% off, and 86% had the right sign. So rev-vdW-DF2 missed our pass mark (0.2 eV and 25%, with differences under 50% off and 85% right in sign). RPBE met it. Trends between faces are barely tested. No measured case had a halogen, a precursor or a large ligand, or was on Mo or a silicide.", "Against 9 binding energies of H, O and small molecules on Ru, Rh and Ir, derived from measurements, the mean absolute error was 0.33 eV (29% of the mean size) in rev-vdW-DF2, 0.49 (43%) in r²SCAN+rVV10, 0.33 (29%) in optB88-vdW and 0.29 (25%) in RPBE. In rev-vdW-DF2, all of them were too strong. RPBE's error is mostly that of NH₃ and two alkanes, which it binds too weakly or not at all. In rev-vdW-DF2, 7 differences between them of over 0.2 eV (0.61 on average) were 25% off, and 100% had the right sign. So rev-vdW-DF2 missed our pass mark (0.2 eV and 25%, with differences under 50% off and 85% right in sign). Trends between faces are barely tested. No measured case had a halogen, a precursor or a large ligand, or was on Mo or a compound."], "this_network": {"fragments": 84, "steps": {"with a saddle": 138, "with no saddle on their lowest proposed path": 4, "with an estimated top": 4}, "layers": 11}, "how_steps_are_given": "Each functional's list is the reaction energy and the barrier (electronic, in eV), and log10 of the rate constant per second at 200, 300 and 400 °C. All are for the bare face, and count from reactants that lie apart, so crowding changes them. A rate is the constant times each reactant's coverage, and a landing's is for one site at its dose's pressure. The bonds and the prefactor are rev-vdW-DF2's, and the prefactor goes with the electronic barrier at 300 °C. The lists of fastest steps rank only scissions, chosen transfers and desorption, and not additions or most other reverse steps, which may be faster.", "cycle": {"simulation": "rev-vdW-DF2's at 350 °C", "outcome": "self-limited growth", "its last cycle's balance for each Ru atom, to two figures, without traces but with side reactions, which an endless supply of gas can make huge": "Ru(MeCp)2(g) + 12 O2(g) → Ru(s) + 11 CO2(g) + 0.64 CO(g) + 6.7 H2(g) + 0.32 H2O(g)", "route": "One closed route along that cycle's net flows, for one unit of Ru. Others run beside it, so its net reaction needn't be the balance.", "net": {"reaction": "Ru(MeCp)2(g) + 12 O2(g) → Ru(s) + 12 CO2(g) + 7 H2(g)", "electronic energy, and free energy at 200, 300 and 400 °C with each gas at 1 bar, in eV": {"rev-vdW-DF2": [-47.28, -51.32, -51.98, -52.66], "r²SCAN+rVV10": [-46.16, -50.21, -50.86, -51.54], "optB88-vdW": [-47.66, -51.7, -52.36, -53.04], "RPBE": [-46.75, -50.79, -51.45, -52.13]}, "agreement": "The functionals agree on the sign at 300 °C, where they differ by up to 1.50 eV, or 3% of its mean size.", "by_other_methods": {"about": "Enthalpy at 298 K, partly from measurement. The gases and the solid's free atoms are in each method, in Gaussians, with rev-vdW-DF2's vibrations. The atoms condense by their elements' measured enthalpies of sublimation (CRC Handbook, 2000), and a compound forms from its elements in rev-vdW-DF2. It has no spin–orbit coupling, whose lowering of a heavy atom would put deposition further downhill. No rate or simulation uses it. Against the tabulated enthalpies of 12 reductions of gaseous halides and oxides by H₂, the mean absolute error was 0.46 eV (20% of the mean size) in ωB97M-V, 0.55 (23%) in ωB97M(2) and 0.35 (15%) in CCSD(T). So ωB97M-V missed our pass mark (0.5 eV and 15%). On the 26 reactions by which the slabs' methods were checked, the mean absolute error was 0.72 eV (21% of the mean size) in ωB97M-V, 0.85 (25%) in ωB97M(2) and 0.32 (9.4%) in CCSD(T). On the 3 that burn ligands, the mean absolute error was 1.68 eV (2.7% of the mean size) in ωB97M-V, 1.68 (2.7%) in ωB97M(2) and 0.32 (2.1%) in CCSD(T) (on the 1 that gave a value). No scored case had Rh or Ir.", "enthalpy_at_25_°C_eV": {"CCSD(T)": -50.06, "ωB97M-V": -49.42, "ωB97M(2)": -49.21}}}, "doses": [{"dose": "Ru(MeCp)2", "sum": "Ru(MeCp)2(g) + 8 O* → Ru(s) + 2 CCHCHC* + 4 CO2(g) + 5 H2(g)", "steps": [{"step": "Ru(MeCp)2(g) → Ru(MeCp)2*", "rev-vdW-DF2": [-1.3, 0.0, 3.7, 3.7, 3.6], "r²SCAN+rVV10": [-1.64, 0.0, 3.7, 3.7, 3.6], "optB88-vdW": [-1.27, 0.0, 3.7, 3.7, 3.6], "RPBE": [0.49, 0.49, -5.9, -4.9, -4.1]}, {"step": "Ru(MeCp)2* → Ru(cyclo[C(CH2)CHCHCHCH])(MeCp)* + H*", "rev-vdW-DF2": [-1.96, 0.43, 9.8, 10.5, 10.9], "r²SCAN+rVV10": [-2.13, 0.41, 10.1, 10.7, 11.1], "optB88-vdW": [-1.8, 0.55, 8.6, 9.5, 10.1], "RPBE": [-0.96, 0.7, 7.0, 8.1, 8.9], "bonds_at_the_saddle": "C–H 1.44 Å", "log10_prefactor": 14.3}, {"step": "Ru(cyclo[C(CH2)CHCHCHCH])(MeCp)* → Ru(MeCp)* + cyclo[C(CH2)CHCHCHCH]*", "rev-vdW-DF2": [0.05, 12.6, 12.7, 12.8], "r²SCAN+rVV10": [-0.92, 0.05, 12.6, 12.7, 12.8], "optB88-vdW": [-0.96, 0.0, 13.0, 13.1, 13.1], "RPBE": [-1.08, 0.11, 12.0, 12.2, 12.4], "bonds_at_the_saddle": "Ru–C 2.47 Å", "log10_prefactor": 13.2}, {"step": "Ru(MeCp)* → Ru(cyclo[C(CH2)CHCHCHCH])* + H*", "rev-vdW-DF2": [-0.07, 0.76, 5.6, 6.7, 7.6], "r²SCAN+rVV10": [-0.21, 0.75, 5.7, 6.8, 7.6], "optB88-vdW": [0.14, 0.87, 4.4, 5.8, 6.7], "RPBE": [0.47, 1.12, 1.8, 3.6, 4.9], "bonds_at_the_saddle": "C–H 1.58 Å", "log10_prefactor": 13.4}, {"step": "Ru(cyclo[C(CH2)CHCHCHCH])* → Ru* + cyclo[C(CH2)CHCHCHCH]*", "note": "Its top is the highest of several saddles.", "rev-vdW-DF2": [-0.51, 0.46, 8.4, 9.2, 9.7], "r²SCAN+rVV10": [-0.44, 0.58, 7.1, 8.1, 8.8], "optB88-vdW": [-0.52, 0.46, 8.4, 9.2, 9.7], "RPBE": [-0.16, 0.91, 3.7, 5.3, 6.4], "bonds_at_the_saddle": "Ru–C 2.29 Å", "log10_prefactor": 13.3}, {"step": "cyclo[C(CH2)CHCHCHCH]* → cyclo[C(CH)CHCHCHCH]* + H*", "times": "2", "rev-vdW-DF2": [0.16, 0.71, 6.9, 7.9, 8.7], "r²SCAN+rVV10": [0.09, 0.68, 7.2, 8.3, 9.0], "optB88-vdW": [0.31, 0.84, 5.5, 6.8, 7.7], "RPBE": [0.31, 0.84, 5.5, 6.8, 7.7], "bonds_at_the_saddle": "C–H 1.62 Å", "log10_prefactor": 14.2}, {"step": "cyclo[C(CH)CHCHCHCH]* → cyclo[C(C)CHCHCHCH]* + H*", "times": "2", "rev-vdW-DF2": [-0.27, 0.37, 10.2, 10.8, 11.1], "r²SCAN+rVV10": [-0.32, 0.36, 10.3, 10.8, 11.2], "optB88-vdW": [-0.22, 0.42, 9.7, 10.3, 10.8], "RPBE": [-0.23, 0.4, 9.9, 10.5, 10.9], "bonds_at_the_saddle": "C–H 1.60 Å", "log10_prefactor": 14.0}, {"step": "cyclo[C(C)CHCHCHCH]* → cyclo[C(C)CCHCHCH]* + H*", "times": "2", "rev-vdW-DF2": [0.26, 0.84, 5.8, 7.1, 8.0], "r²SCAN+rVV10": [0.22, 0.84, 5.8, 7.1, 8.1], "optB88-vdW": [0.33, 0.91, 5.1, 6.5, 7.5], "RPBE": [0.34, 0.91, 5.0, 6.5, 7.5], "bonds_at_the_saddle": "C–H 1.65 Å", "log10_prefactor": 14.5}, {"step": "cyclo[C(C)CCHCHCH]* → CCHCHCHCC*", "times": "2", "rev-vdW-DF2": [-0.43, 0.79, 5.7, 7.2, 8.3], "r²SCAN+rVV10": [-0.51, 0.86, 5.1, 6.7, 7.8], "optB88-vdW": [-0.42, 0.69, 6.8, 8.1, 9.0], "RPBE": [-0.47, 0.46, 9.3, 10.2, 10.8], "bonds_at_the_saddle": "C–C 1.97 Å", "log10_prefactor": 14.2}, {"step": "CCHCHCHCC* → CCHCHCHC* + C*", "times": "2", "rev-vdW-DF2": [-0.71, 0.91, 3.8, 5.5, 6.6], "r²SCAN+rVV10": [-0.85, 1.0, 2.9, 4.7, 6.0], "optB88-vdW": [-0.72, 0.81, 4.9, 6.4, 7.4], "RPBE": [-0.7, 0.65, 6.6, 7.8, 8.6], "bonds_at_the_saddle": "C–C 2.04 Å", "log10_prefactor": 13.5}, {"step": "CCHCHCHC* → CCHCCHC* + H*", "times": "2", "rev-vdW-DF2": [0.57, 1.16, 2.6, 4.5, 5.8], "r²SCAN+rVV10": [0.56, 1.18, 2.4, 4.2, 5.6], "optB88-vdW": [0.7, 1.29, 1.2, 3.3, 4.8], "RPBE": [0.69, 1.28, 1.4, 3.4, 4.9], "bonds_at_the_saddle": "C–H 1.55 Å", "log10_prefactor": 14.6}, {"step": "CCHCCHC* → CCHC* + CHC*", "times": "2", "rev-vdW-DF2": [0.12, 1.18, 1.5, 3.7, 5.2], "r²SCAN+rVV10": [0.03, 1.19, 1.4, 3.6, 5.1], "optB88-vdW": [0.18, 1.19, 1.4, 3.5, 5.0], "RPBE": [0.13, 1.2, 1.3, 3.5, 5.0], "bonds_at_the_saddle": "C–C 2.12 Å", "log10_prefactor": 14.0}, {"step": "CHC* → CH* + C*", "times": "2", "rev-vdW-DF2": [-0.3, 1.04, 2.1, 3.9, 5.3], "r²SCAN+rVV10": [-0.41, 1.07, 1.8, 3.7, 5.1], "optB88-vdW": [-0.32, 1.03, 2.2, 4.0, 5.4], "RPBE": [-0.26, 1.05, 2.0, 3.9, 5.2], "bonds_at_the_saddle": "C–C 2.12 Å", "log10_prefactor": 13.1}, {"step": "CH* → C* + H*", "times": "2", "rev-vdW-DF2": [0.05, 0.84, 5.2, 6.6, 7.6], "r²SCAN+rVV10": [-0.04, 0.82, 5.4, 6.8, 7.8], "optB88-vdW": [0.11, 0.9, 4.6, 6.1, 7.2], "RPBE": [0.12, 0.9, 4.7, 6.2, 7.2], "bonds_at_the_saddle": "C–H 1.62 Å", "log10_prefactor": 14.1}, {"step": "CCHC* + H* → CHCHC*", "times": "2", "rev-vdW-DF2": [-0.09, 0.56, 7.3, 8.3, 9.1], "r²SCAN+rVV10": [-0.06, 0.6, 6.9, 8.0, 8.8], "optB88-vdW": [-0.17, 0.56, 7.3, 8.4, 9.1], "RPBE": [-0.14, 0.56, 7.3, 8.4, 9.1], "bonds_at_the_saddle": "C–H 1.67 Å", "log10_prefactor": 13.3}, {"step": "CHCHC* + C* → CCHCHC*", "times": "2", "rev-vdW-DF2": [-0.28, 1.02, 2.0, 3.9, 5.3], "r²SCAN+rVV10": [-0.14, 1.16, 0.5, 2.7, 4.2], "optB88-vdW": [-0.3, 1.04, 1.8, 3.8, 5.1], "RPBE": [-0.34, 1.01, 2.1, 4.0, 5.4], "bonds_at_the_saddle": "C–C 2.00 Å", "log10_prefactor": 12.9}, {"step": "C* + O* → CO*", "times": "4", "rev-vdW-DF2": [0.25, 2.28, -10.4, -6.1, -3.2], "r²SCAN+rVV10": [0.44, 2.51, -12.7, -8.1, -4.8], "optB88-vdW": [0.18, 2.3, -10.6, -6.3, -3.3], "RPBE": [-0.21, 2.21, -9.6, -5.5, -2.6], "bonds_at_the_saddle": "C–O 1.77 Å", "log10_prefactor": 13.9}, {"step": "CO* + O* → CO2*", "times": "4", "rev-vdW-DF2": [1.39, 1.67, -4.9, -1.8, 0.4], "r²SCAN+rVV10": [1.45, 1.85, -6.7, -3.3, -0.9], "optB88-vdW": [1.46, 1.68, -5.0, -1.9, 0.3], "RPBE": [1.5, 1.68, -4.9, -1.8, 0.3], "bonds_at_the_saddle": "O–C 1.69 Å", "log10_prefactor": 12.9}, {"step": "CO2* → CO2(g)", "times": "4", "rev-vdW-DF2": [0.5, 0.5, 10.9, 11.8, 12.4], "r²SCAN+rVV10": [0.74, 0.74, 8.3, 9.7, 10.6], "optB88-vdW": [0.45, 0.45, 11.4, 12.2, 12.8], "RPBE": [-0.37, 0.0, 13.0, 13.1, 13.1], "log10_prefactor": 16.2}, {"step": "2 H* → H2*, with no saddle by assumption", "times": "5", "note": "Many starts of H2* fell apart as they relaxed on the learned potential PET-MAD, so the simulation lets it split and rejoin with no saddle, beside any path that has one. DFT didn't test that.", "reaction_energy_eV": {"rev-vdW-DF2": 0.71, "r²SCAN+rVV10": 0.77, "optB88-vdW": 0.67, "RPBE": 0.66}}, {"step": "H2* → H2(g)", "times": "5", "rev-vdW-DF2": [0.52, 0.52, 9.1, 9.9, 10.5], "r²SCAN+rVV10": [0.69, 0.69, 7.3, 8.5, 9.3], "optB88-vdW": [0.44, 0.44, 9.9, 10.6, 11.1], "RPBE": [0.28, 0.28, 11.6, 12.0, 12.3], "log10_prefactor": 14.5}, {"step": "Ru* → Ru(s)", "reaction_energy_eV": {"rev-vdW-DF2": -1.34, "r²SCAN+rVV10": -1.37, "optB88-vdW": -1.26, "RPBE": -1.24}}]}, {"dose": "O2", "sum": "2 CCHCHC* + 12 O2(g) → 8 CO2(g) + 2 H2(g) + 8 O*", "steps": [{"step": "CCHCHC* → CHCHC* + C*", "times": "2", "rev-vdW-DF2": [0.28, 1.3, -0.4, 1.9, 3.6], "r²SCAN+rVV10": [0.14, 1.3, -0.4, 2.0, 3.6], "optB88-vdW": [0.3, 1.33, -0.7, 1.7, 3.4], "RPBE": [0.34, 1.35, -1.0, 1.5, 3.2], "bonds_at_the_saddle": "C–C 2.00 Å", "log10_prefactor": 13.4}, {"step": "CHCHC* → CCHC* + H*", "times": "2", "rev-vdW-DF2": [0.09, 0.65, 7.6, 8.6, 9.3], "r²SCAN+rVV10": [0.06, 0.66, 7.5, 8.5, 9.2], "optB88-vdW": [0.17, 0.73, 6.7, 7.9, 8.7], "RPBE": [0.14, 0.7, 7.0, 8.1, 8.9], "bonds_at_the_saddle": "C–H 1.67 Å", "log10_prefactor": 14.3}, {"step": "CCHC* → CHC* + C*", "times": "2", "rev-vdW-DF2": [-0.33, 0.91, 4.3, 5.9, 7.1], "r²SCAN+rVV10": [-0.47, 0.86, 4.7, 6.3, 7.4], "optB88-vdW": [-0.3, 0.95, 3.9, 5.6, 6.8], "RPBE": [-0.27, 0.96, 3.7, 5.5, 6.7], "bonds_at_the_saddle": "C–C 1.90 Å", "log10_prefactor": 13.9}, {"step": "O2(g) → O2*", "times": "12", "rev-vdW-DF2": [-1.0, 0.0, 5.2, 5.1, 5.1], "r²SCAN+rVV10": [-0.82, 0.0, 5.2, 5.1, 5.1], "optB88-vdW": [-1.02, 0.0, 5.2, 5.1, 5.1], "RPBE": [-0.36, 0.0, 5.2, 5.0, 4.7]}, {"step": "CHC* → CH* + C*", "times": "2", "values": "as above"}, {"step": "O2* → 2 O*, with no saddle by assumption", "times": "12", "note": "Many starts of O2* fell apart as they relaxed on the learned potential PET-MAD, so the simulation lets it split and rejoin with no saddle, beside any path that has one. DFT didn't test that.", "reaction_energy_eV": {"rev-vdW-DF2": -5.12, "r²SCAN+rVV10": -5.59, "optB88-vdW": -5.11, "RPBE": -4.73}}, {"step": "CH* → C* + H*", "times": "2", "values": "as above"}, {"step": "C* + O* → CO*", "times": "8", "values": "as above"}, {"step": "CO* + O* → CO2*", "times": "8", "values": "as above"}, {"step": "CO2* → CO2(g)", "times": "8", "values": "as above"}, {"step": "2 H* → H2*, with no saddle by assumption", "times": "2", "values": "as above"}, {"step": "H2* → H2(g)", "times": "2", "values": "as above"}]}]}, "competing_reactions": {"fastest_steps_of_each_reactant_and_ligand": {"Ru(MeCp)2*": [{"step": "Ru(MeCp)2* → Ru(cyclo[C(CH2)CHCHCHCH])(MeCp)* + H*", "values": "as above"}, {"step": "Ru(MeCp)2* → Ru(MeCp)2(g)", "rev-vdW-DF2": [1.3, 1.3, 3.5, 5.9, 7.5], "r²SCAN+rVV10": [1.64, 1.64, -0.1, 2.9, 5.0], "optB88-vdW": [1.27, 1.27, 3.9, 6.2, 7.8], "RPBE": [-0.49, 0.0, 13.0, 13.1, 13.1], "log10_prefactor": 17.3}, {"step": "Ru(MeCp)2* + O* → Ru(MeCp)* + cyclo[C(CH3)(O)CHCHCHCH]*", "note": "Its top isn't a converged saddle, but is held where a learned potential's was.", "rev-vdW-DF2": [-0.83, 2.6, 4.4, 5.7], "r²SCAN+rVV10": [-0.84, 1.05, 1.3, 3.4, 4.8], "optB88-vdW": [-0.84, 0.74, 4.6, 6.1, 7.1], "RPBE": [-0.42, 0.53, 6.9, 8.0, 8.7], "log10_prefactor": 12.6}], "O2*": [{"step": "O2* → 2 O*", "note": "Its lowest proposed path had no saddle. Any further barrier is the height of a pose on that path over the lowest one.", "rev-vdW-DF2": [-5.12, 0.0, 13.0, 13.1, 13.1], "r²SCAN+rVV10": [-5.59, 0.0, 13.0, 13.1, 13.1], "optB88-vdW": [-5.11, 0.0, 13.0, 13.1, 13.1], "RPBE": [-4.73, 0.0, 13.0, 13.1, 13.1], "log10_prefactor": 13.1}, {"step": "O2* → O2(g)", "rev-vdW-DF2": [1.0, 1.0, 5.8, 7.5, 8.7], "r²SCAN+rVV10": [0.82, 0.82, 7.7, 9.1, 10.1], "optB88-vdW": [1.02, 1.02, 5.5, 7.3, 8.5], "RPBE": [0.36, 0.36, 12.6, 13.1, 13.1], "log10_prefactor": 16.3}], "(MeCp)*": [{"step": "(MeCp)* → cyclo[C(CH2)CHCHCHCH]* + H*", "rev-vdW-DF2": [-0.59, 0.21, 11.7, 11.9, 12.0], "r²SCAN+rVV10": [-0.67, 0.18, 12.0, 12.1, 12.3], "optB88-vdW": [-0.52, 0.29, 10.8, 11.1, 11.4], "RPBE": [-0.42, 0.35, 10.2, 10.7, 11.0], "bonds_at_the_saddle": "C–H 1.46 Å", "log10_prefactor": 13.7}, {"step": "(MeCp)* + O* → cyclo[C(CH2)CHCHCHCH]* + OH*", "rev-vdW-DF2": [0.14, 1.25, 0.6, 2.7, 4.2], "r²SCAN+rVV10": [0.14, 1.34, -0.4, 1.9, 3.5], "optB88-vdW": [0.17, 1.32, -0.1, 2.1, 3.7], "RPBE": [0.25, 1.36, -0.6, 1.7, 3.3], "bonds_at_the_saddle": "C–H 1.38 Å, H–O 1.35 Å", "log10_prefactor": 13.7}]}, "the_precursor_alone": {"about": "One dose and purge of the precursor on the clean face at 400 °C, in rev-vdW-DF2's simulation.", "gases_given_off_less_taken_up_per_nm2": {"H2(g)": 5.3, "Ru(MeCp)2(g)": -1.5}, "left_on_each_nm2": {"CCHCHCHC*": 2.9, "CCHCHC*": 0.69, "CCHC*": 0.17}, "one_of_its_routes": "Ru(MeCp)2(g) → Ru(s) + 2 CCHCHCHC* + 1/2 CCHCHC* + 7/2 H2(g)", "steps": [{"step": "Ru(MeCp)2(g) → Ru(MeCp)2*", "values": "as above"}, {"step": "Ru(MeCp)2* → Ru(cyclo[C(CH2)CHCHCHCH])(MeCp)* + H*", "values": "as above"}, {"step": "Ru(cyclo[C(CH2)CHCHCHCH])(MeCp)* → Ru(MeCp)* + cyclo[C(CH2)CHCHCHCH]*", "values": "as above"}, {"step": "Ru(MeCp)* → Ru(cyclo[C(CH2)CHCHCHCH])* + H*", "values": "as above"}, {"step": "Ru(cyclo[C(CH2)CHCHCHCH])* → Ru* + cyclo[C(CH2)CHCHCHCH]*", "values": "as above"}, {"step": "cyclo[C(CH2)CHCHCHCH]* → cyclo[C(CH)CHCHCHCH]* + H*", "times": "2", "values": "as above"}, {"step": "cyclo[C(CH)CHCHCHCH]* → cyclo[C(C)CHCHCHCH]* + H*", "times": "2", "values": "as above"}, {"step": "cyclo[C(C)CHCHCHCH]* → cyclo[C(C)CCHCHCH]* + H*", "times": "2", "values": "as above"}, {"step": "cyclo[C(C)CCHCHCH]* → CCHCHCHCC*", "times": "2", "values": "as above"}, {"step": "CCHCHCHCC* → CCHCHCHC* + C*", "times": "2", "values": "as above"}, {"step": "C* + H* → CH*", "times": "1/2", "rev-vdW-DF2": [-0.05, 0.79, 4.9, 6.4, 7.5], "r²SCAN+rVV10": [0.04, 0.86, 4.2, 5.8, 7.0], "optB88-vdW": [-0.11, 0.79, 5.0, 6.4, 7.5], "RPBE": [-0.12, 0.78, 5.1, 6.6, 7.6], "bonds_at_the_saddle": "C–H 1.62 Å", "log10_prefactor": 13.4}, {"step": "CH* + C* → CHC*", "times": "1/2", "rev-vdW-DF2": [0.3, 1.35, -1.4, 1.1, 2.9], "r²SCAN+rVV10": [0.41, 1.48, -2.8, 0.0, 1.9], "optB88-vdW": [0.32, 1.36, -1.5, 1.1, 2.8], "RPBE": [0.26, 1.31, -0.9, 1.5, 3.2], "bonds_at_the_saddle": "C–C 2.12 Å", "log10_prefactor": 13.0}, {"step": "CHC* + C* → CCHC*", "times": "1/2", "rev-vdW-DF2": [0.33, 1.23, 0.0, 2.3, 3.9], "r²SCAN+rVV10": [0.47, 1.34, -1.1, 1.4, 3.1], "optB88-vdW": [0.3, 1.25, -0.1, 2.2, 3.8], "RPBE": [0.27, 1.23, 0.1, 2.3, 3.9], "bonds_at_the_saddle": "C–C 1.90 Å", "log10_prefactor": 13.1}, {"step": "CCHC* + H* → CHCHC*", "times": "1/2", "values": "as above"}, {"step": "CHCHC* + C* → CCHCHC*", "times": "1/2", "values": "as above"}, {"step": "2 H* → H2*, with no saddle by assumption", "times": "7/2", "values": "as above"}, {"step": "H2* → H2(g)", "times": "7/2", "values": "as above"}, {"step": "Ru* → Ru(s)", "values": "as above"}]}, "by_thermodynamics": {"about": "Each reactant's most favourable overall reaction by itself or with the film, whatever its rate, among the calculated solids and this network's gases, by rev-vdW-DF2's free energy at 300 °C.", "Ru(MeCp)2": {"reaction": "Ru(MeCp)2(g) → Ru(s) + 17/2 C(s) + 7/2 CH4(g)", "electronic energy, and free energy at 200, 300 and 400 °C with each gas at 1 bar, in eV": {"rev-vdW-DF2": [-4.5, -6.02, -6.3, -6.57], "r²SCAN+rVV10": [-4.58, -6.1, -6.38, -6.65], "optB88-vdW": [-4.69, -6.21, -6.49, -6.76], "RPBE": [-3.43, -4.95, -5.23, -5.5]}, "agreement": "The functionals agree on the sign at 300 °C, where they differ by up to 1.26 eV, or 21% of its mean size."}, "O2": {"reaction": "Ru(s) + O2(g) → RuO2(s)", "electronic energy, and free energy at 200, 300 and 400 °C with each gas at 1 bar, in eV": {"rev-vdW-DF2": [-3.52, -2.56, -2.37, -2.18], "r²SCAN+rVV10": [-3.73, -2.77, -2.58, -2.4], "optB88-vdW": [-3.79, -2.83, -2.64, -2.45], "RPBE": [-2.5, -1.54, -1.35, -1.16]}, "agreement": "The functionals agree on the sign at 300 °C, where they differ by up to 1.29 eV, or 58% of its mean size."}}, "decomposition_in_the_gas": {"method": "Single points in Gaussian bases in our DFT code, on PBE0-D3(BJ) structures, for the single steps that a search with the learned potential OrbMol-v2 found likeliest. Saddles have transition-state theory's rates, and bonds that break without one a ceiling, from rejoining at every collision. The rates are for 10 Pa of the vapour in 100 Pa of N2, and are forward ones alone, so less is lost where the products rejoin. Surfaces, chains and routes of several steps aren't counted, and can be far faster. Against 5 measured rates of silanes' and aluminium alkyls' eliminations at high pressure, the rates were off by a mean factor of 18.1 in ωB97M-V, 19.8 in PBE0-D3(BJ) and 86.0 in r²SCAN-D4. As free-energy barriers, in ωB97M-V, 8 differences between them of over 0.2 eV (0.68 on average) were 29% off, and 100% had the right sign. So ωB97M-V missed our pass mark (tenfold, with differences under 50% off and 85% right in sign). No transition metal's rate was checked, nor the slowing at low pressure. These rates aren't in the simulation.", "Ru(MeCp)2": {"fastest_at_400_°C": "Ru(MeCp)2 → Ru(cyclo[C(CH2)CHCHCHCH])(MeCp) + H", "log10 of a ceiling on the calculated channels' forward rate per second at 200, 300 and 400 °C": {"ωB97M-V": [-26.0, -18.5, -13.2], "PBE0-D3(BJ)": [-24.1, -16.9, -11.9], "r²SCAN-D4": [-22.9, -16.0, -11.0], "ωB97M(2)": [-25.9, -18.4, -13.2], "CCSD(T)": [-25.8, -18.4, -13.1]}}, "O2": {"fastest_at_400_°C": "O2 → 2 O", "log10 of a ceiling on the calculated channels' forward rate per second at 200, 300 and 400 °C": {"ωB97M-V": [-48.3, -38.7, -32.0], "PBE0-D3(BJ)": [-49.1, -39.4, -32.5], "r²SCAN-D4": [-51.4, -41.2, -34.1], "ωB97M(2)": [-47.9, -38.4, -31.7], "CCSD(T)": [-45.8, -36.6, -30.2]}}}}, "simulated_growth": {"about": "Simulated every 25 °C. Growth is the metal's atoms a nm² in the last cycle, and counts from 0.15. It's unlimited, as in chemical vapour deposition, if it's over 30 or if a dose of the precursor by itself still deposits over a quarter as much after 200 to 1,900 s of it, on the shared steps, which lack any traps or routes that this cycle's add. That deposit may then still be changing, by tenfold or more. What one reactant deposits otherwise is named at about that share, and etching is a net loss of the metal. Such rates assume an endless supply of gas. Self-limited growth needn't be saturated, since the cycle may clear the residues that stop a reactant by itself. A window is where growth is self-limited, the metal's share of the deposit is within 9 at.% of the film's, the precursor doesn't go on depositing with its residues, and no foreign solid is named. One is named only if it's favoured at the end of every dose (in unlimited growth, of the precursor's), among the elements and the incomplete set of compounds, nearly all binary, that were calculated. The face also has to hold over one atom a nm² of each of its foreign elements, even if only in whole ligands, so a solid may be favoured within a window too. Of several, the one that gains most for each of its atoms is named, though another may be more stable. All four functionals put every checked deposition from a halide, a carbonyl or RuO4 too far uphill, by about half of its enthalpy's mean size, so a lack of growth, or etching, may be false even where they agree.", "doubt": "The precursor's carbon has no sink in the model's main runs, so any that stays shuts the face, and limits the growth by assumption. A lack of deposition by the precursor alone, or a window's upper end, is therefore no sign that it's stable. In the other limit, if its carbon can also become graphite with no barrier, which may be too easy, the precursor alone first goes on depositing at 375 °C in rev-vdW-DF2. Only bare C atoms and chains become graphite, so any other fragments can jam the face, and delay that by over 100 K. RuO2 leaves as fast as its vapour pressure in the model allows at 500 °C in RPBE. That rate is an upper bound, and the pressure can be several powers of ten off, so any etching, onset or end of growth there is unsure. Up to 400 °C the film is etched as RuO4 in only some functionals (350 to 400 °C in RPBE), so that may be their error. Whether rev-vdW-DF2 has a window rests on which adsorbates are assumed to crowd each other.", "rev-vdW-DF2": {"outcomes": {"50 to 225 °C": "no growth of Ru, with solid RuO2 favoured", "250 to 275 °C": "self-limited growth, with solid RuO2 favoured", "300 to 650 °C": "self-limited growth"}, "°C": [100, 150, 200, 250, 300, 350, 400], "Ru in a cycle": [0, 0, 0, 1.5, 1.6, 1.7, 1.9], "Ru from the precursor alone, with no sink for its carbon": [0, 0, 0, 0, 0, 0, 0], "Ru from the precursor alone, if its residues can form solids, and its carbon graphite, with no barrier": [0, 0, 0, 0, 0, 0, 1.8], "C left in broken ligands by its first dose": [16, 17, 18, 18, 18, 18, 18], "at_225_°C_where_the_cycles_give_no_growth": {"left_on_each_nm2": {"O*": 16, "RuO(MeCp)*": 2.6}, "most_limiting_step": "The face is still slowly filling with C, of which the doses remove less than they bring."}}, "r²SCAN+rVV10": {"outcomes": {"50 to 250 °C": "no growth of Ru, with solid RuO2 favoured", "275 to 325 °C": "self-limited growth, with solid RuO2 favoured", "350 to 650 °C": "self-limited growth"}, "°C": [100, 150, 200, 250, 300, 350, 400], "Ru in a cycle": [0, 0, 0, 0, 1.5, 1.6, 1.7], "Ru from the precursor alone, with no sink for its carbon": [0, 0, 0, 0, 0, 0, 0], "Ru from the precursor alone, if its residues can form solids, and its carbon graphite, with no barrier": [0, 0.013, 0, 0, 0, 0, 0], "C left in broken ligands by its first dose": [18, 18, 17, 18, 18, 18, 18], "at_250_°C_where_the_cycles_give_no_growth": {"left_on_each_nm2": {"O*": 16, "RuO(MeCp)*": 2.7}, "most_limiting_step": "The face is still slowly filling with C, of which the doses remove less than they bring."}}, "optB88-vdW": {"outcomes": {"50 to 250 °C": "no growth of Ru, with solid RuO2 favoured", "275 to 300 °C": "self-limited growth, with solid RuO2 favoured", "325 to 650 °C": "self-limited growth"}, "°C": [100, 150, 200, 250, 300, 350, 400], "Ru in a cycle": [0, 0, 0, 0, 1.6, 1.7, 1.8], "Ru from the precursor alone, with no sink for its carbon": [0, 0, 0, 0, 0, 0, 0], "Ru from the precursor alone, if its residues can form solids, and its carbon graphite, with no barrier": [0, 0, 0, 0, 0, 0, 2.2], "C left in broken ligands by its first dose": [16, 16, 17, 18, 18, 18, 17], "at_250_°C_where_the_cycles_give_no_growth": {"left_on_each_nm2": {"O*": 16, "RuO(MeCp)*": 2.7}, "most_limiting_step": "Ru(MeCp)* → Ru(cyclo[C(CH2)CHCHCHCH])* + H*, in the dose and purge of Ru(MeCp)2. Its barrier on the bare face is 0.87 eV. Made ten times faster both ways, it raises the growth a few cycles later from 1.6e-06 to 1.4e-05, the most of 1 tried that pile up no residue. Over the last 20 of 200 more cycles the mean growth is 1.4e-05 with that haste, and 1.6e-06 without."}}, "RPBE": {"outcomes": {"50 to 325 °C": "no growth of Ru, with solid RuO2 favoured", "350 to 650 °C": "etching"}, "°C": [100, 150, 200, 250, 300, 350, 400], "Ru in a cycle": [0, 0, 0, 0, 0, -1.0, -1.1], "Ru from the precursor alone, with no sink for its carbon": [0, 0, 0, 0, 0, 0, 0], "Ru from the precursor alone, if its residues can form solids, and its carbon graphite, with no barrier": [0, 0, 0, 0, 0, 0, 0], "C left in broken ligands by its first dose": [0, 0, 0, 0, 0, 0, 0], "at_325_°C_where_the_cycles_give_no_growth": {"left_on_each_nm2": {"O*": 14}}}, "rev-vdW-DF2, if every adsorbate crowds every other": {"50 to 175 °C": "no growth of Ru, with solid RuO2 favoured", "200 to 250 °C": "no growth of Ru", "275 to 450 °C": "no growth of Ru, with solid C favoured", "475 to 525 °C": "self-limited growth, with solid C favoured", "550 to 650 °C": "etching"}}, "one_simulated_cycle": {"about": "Cycle 3 of rev-vdW-DF2's simulation at 350 °C, on each nm². Only the largest amounts are given.", "doses": [{"dose": "Ru(MeCp)2", "gases_given_off_less_taken_up": {"H2(g)": 7.9, "CO2(g)": 3.6, "Ru(MeCp)2(g)": -1.7, "CO(g)": 1.1, "H2O(g)": 0.27}, "left_after_its_purge": {"O*": 7.1, "CCHCHC*": 3.3, "C*": 0.53, "CCHC*": 0.31, "CCHCCHC*": 0.14, "CCHCHCHC*": 0.054}}, {"dose": "O2", "gases_given_off_less_taken_up": {"O2(g)": -20, "CO2(g)": 16, "H2(g)": 3.4, "H2O(g)": 0.26}, "left_after_its_purge": {"O*": 16}}]}, "simulated_window_up_to_400_°C": {"rev-vdW-DF2": "300 to 400 °C", "r²SCAN+rVV10": "350 to 400 °C", "optB88-vdW": "325 to 400 °C", "RPBE": "none", "agreement": "The functionals disagree on whether there is one.", "rev-vdW-DF2, if every adsorbate crowds every other": "none", "what the precursor's own deposition leaves of each window if its carbon can also become graphite with no barrier": {"rev-vdW-DF2": "300 to 350 °C", "r²SCAN+rVV10": "350 to 400 °C", "optB88-vdW": "325 to 350 °C"}, "caveat": "Within rev-vdW-DF2's window, a long dose of the precursor by itself favours solid C. It might go on decomposing on that solid, which the model can't show, so a real window may end far lower.", "solids_within_a_cycle": "At 350 °C rev-vdW-DF2 favours solid C after Ru(MeCp)2, by 0.68 eV an atom; and RuO2 after O2, by 0.64 eV an atom. The model keeps such atoms on top, for another dose to remove, so a real film may be less pure, or that solid.", "self-limited growth, without the window's other conditions": {"rev-vdW-DF2": "250 to 400 °C", "r²SCAN+rVV10": "275 to 400 °C", "optB88-vdW": "275 to 400 °C", "RPBE": "none"}}}